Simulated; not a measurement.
{"material": "A free film of polar orthorhombic (Pca2₁) ZrO2 with (001) faces, 6 layers of cations thick, at its crystal's own lattice, with 2 × (HCl taken up) on each face of the cell", "series": ["A free film of polar orthorhombic (Pca2₁) ZrO2 with (001) faces, 6 layers of cations thick, at its crystal's own lattice, with both faces ended alike. What changes is the ending.", "A free film of a compound in the phase polar orthorhombic (Pca2₁) with (001) faces, 6 layers of cations thick, at its crystal's own lattice, with 2 × (HCl taken up) on each face of the cell. What changes is the compound.", "A free film of ZrO2 with faces that come from the fluorite cube's {100}, 6 layers of cations thick, at its crystal's own lattice, with 2 × (HCl taken up) on each face of the cell. What changes is the phase and its face.", "A free film of polar orthorhombic (Pca2₁) ZrO2 with (001) faces, 6 layers of cations thick, at its crystal's own lattice, with n × (HCl taken up) on each face of the cell. What changes is the number n."], "method": "Plane-wave PAW DFT in VASP 6.6.1, with static nuclei and a 600 eV cutoff, on a neutral periodic film of Zr12O24Cl4H4 with 14 Å of vacuum and a dipole correction. It was cut from the crystal's r²SCAN+rVV10 structure (indexed on a cell of 5.273, 5.062 and 5.085 Å at 90.0°, 90.0° and 90.0°), with a face of 5.062 × 5.273 Å at 90.0°. Energies are on a 2×2 k-mesh that is shifted off Γ. Levels are on a 2×2 one with Γ, which can miss a band's edge, and so are HSE06's energies, as differences from r²SCAN+rVV10's. One-shot HSE06 is HSE06's energy and levels on r²SCAN+rVV10's orbitals, without self-consistency. There is no vibrational energy, substrate or electrode. The learned potential PET-MAD, with an electrostatic term of ours, relaxed 971 arrangements of a face on 1 cut of the crystal, with the inside held, and then 66 whole films. It also relaxed 1 start made from the forms that like films take at another thickness or strain, in a smaller cell or in a like compound. With steps from PET-MAD, r²SCAN+rVV10 relaxed 5 structures, and this is the lowest. The others ended +0.48, +0.60, +0.60 and +0.71 eV from it. One that only DFT keeps may have little or no barrier against leaving its phase. No larger cell was searched, and no other phase unless this film or a like one fell into it. Every atom was free, with no symmetry. The other functionals' values are single points on that structure and on its crystal's. By our own marks, a film keeps its phase if at most a twentieth of its middle layers' bonds break, as few are new, and as vectors they lie within 0.35 Å of the crystal's on average. A bond that moves by over 1.2 Å counts as broken.", "known_errors": ["We have no measured energy for this sort of ending.", "The crystals' ionisation energies in HSE06, one-shot or self-consistent, against 9 from photoemission on oxides and GaN: 7% off on average (our mark is 10%), and 3 are too large in size; the changes between them are 71% off (mark 50%), and 24 of 27 go the right way. This missed our marks.", "A search with twice the effort, from another seed, found a lower form, by over 0.02 J/m², in 3 of 34 films with an ending or moved ions that keep their phase. The largest gain was 0.09 J/m², or 8% of their mean surface energy.", "The records give the forms so found, but a film with no such start may have missed as much.", "With hydrogen on the faces, the levels depend on which of several nearly tied arrangements is lowest. In 33 of our first 94 watered films with several forms, those within 0.1 eV of each other differed by over 0.5 eV in the vacuum's step, and by up to 1.9 eV, or 30% of an ionisation energy.", "In PBEsol, Quantum ESPRESSO's energies for each area differ from VASP's by 1.1% on average, in 82 of our bare films.", "On average over the 319 of our bare ZrO2 films that had both, one-shot HSE06 differs from self-consistent HSE06 by 0.2% in the energy for each area, +0.05 eV (+0.6%) in the ionisation energy and +0.12 eV (+2.4%) in the gap."], "doubts": ["Some of these results are doubtful; see the notes after them."], "thickness_at_the_crystal's_density_nm": 1.53, "r²SCAN+rVV10_phase": "Of the 42 bonds that its middle has as cut, it has broken 13, and it has made 4 new. As vectors they lie 0.80 Å from the crystal's. The coordination there is 6.8. So it has left its phase, as it was cut. Of the compound's crystals that we calculated, each turned and strained to fit, the nearest to its middle is polar orthorhombic (Pca2₁), with the atoms a root-mean-square 0.03 Å off, and the next is non-polar orthorhombic (Pbcn), at 0.35 Å. So it may be the same phase turned or shifted.", "energies": {"about": "The film's energy over that of its crystal and the gases, for the area of its two faces, so it's their mean. The cell takes up 4 HCl, as free molecules at 0 K.", "excess_energy_J_per_m2": {"r²SCAN+rVV10": -0.228, "r²SCAN": -0.195, "PBEsol": -0.226, "LDA": -0.491, "one-shot HSE06": -0.097, "HSE06": -0.102}, "the_compound's_usual_phase": "monoclinic (P2₁/c)", "the_film's_energy_over_that_phase's_crystal_and_the_gases_meV_per_cation": {"r²SCAN+rVV10": -28.7, "r²SCAN": -4.2, "PBEsol": -10.6, "LDA": -96.3, "one-shot HSE06": 35.5, "HSE06": 34.5}, "its_own_crystal's_part_of_that_meV_per_cation": {"r²SCAN+rVV10": 34.8, "r²SCAN": 50.0, "PBEsol": 52.3, "LDA": 40.1, "one-shot HSE06": 62.4, "HSE06": 62.7}, "coverage": "7.49 × (HCl taken up) per nm²", "energy_of_the_change_from_the_bare_film_eV": {"for": "each (HCl taken up)", "r²SCAN+rVV10": -1.625, "r²SCAN": -1.351, "PBEsol": -1.333, "LDA": -1.823, "one-shot HSE06": -1.144, "HSE06": -1.147, "methods_agree_on_the_sign": "yes"}}, "r²SCAN+rVV10_stress": {"about": "The film's stress beyond its crystal's, as the mean of its two faces. It's positive where a face would shrink, and x is along the cell's first axis.", "excess_stress_N_per_m": {"xx": -1.79, "yy": -1.67, "xy": 0.03}}, "r²SCAN+rVV10_polarisation": {"the_crystal's_bound_charge_by_formal_charges": "0.91 e on each face of the cell (55 μC/cm²), positive on the bottom"}, "levels_eV": {"the_top's_vacuum_over_the_bottom's": {"r²SCAN+rVV10": 0.01, "r²SCAN": 0.01, "PBEsol": 0.01, "LDA": 0.01, "HSE06": 0.01}, "about_the_edges": "Against the vacuum beside each face. The film's own edges are its last filled and first empty levels, wherever in the film they lie.", "the_film's_own_edges": {"r²SCAN+rVV10": {"top": {"ionisation_energy": 8.05, "electron_affinity": 4.26}, "bottom": {"ionisation_energy": 8.04, "electron_affinity": 4.26}, "gap": 3.79}, "one-shot HSE06": {"top": {"ionisation_energy": 8.68, "electron_affinity": 3.79}, "bottom": {"ionisation_energy": 8.67, "electron_affinity": 3.79}, "gap": 4.89}, "HSE06": {"top": {"ionisation_energy": 8.64, "electron_affinity": 3.92}, "bottom": {"ionisation_energy": 8.63, "electron_affinity": 3.91}, "gap": 4.72}}}, "r²SCAN+rVV10_structure": {"about": "Coordinations are Hoppe's effective ones, with their weighted bond lengths. An anion's charge is Bader's, with its hydrogens'. A face's anions are those down to 1.2 Å under its outer layer of cations.", "space_group_within_0.05_A": "Pca2_1", "its_cut_leaves_two_like_faces": false, "the_crystal": {"coordination": 6.8, "bond_A": 2.148, "bader_charge_e": 2.68, "anions": ["4 O on 3 cations at 2.12 Å, -1.33 e", "4 O on 4 cations at 2.19 Å, -1.35 e"]}, "layers_of_cations_from_the_top": {"coordination": [6.7, 6.9, 6.8, 6.8, 6.9, 6.7], "bond_A": [2.23, 2.149, 2.149, 2.149, 2.149, 2.23], "bader_charge_e": [2.63, 2.68, 2.68, 2.68, 2.68, 2.63]}, "spacings_between_them_A": [2.331, 2.715, 2.357, 2.715, 2.331], "their_changes_from_the_crystal's_percent": [-8.3, 6.8, -7.3, 6.8, -8.3], "each_face's_anions_and_any_foreign_ones_inside": {"top": ["2 Cl on 1 cation at 2.41 Å, -0.63 e", "2 O on 4 cations at 2.18 Å, -1.34 e", "2 OH on 2 cations at 2.19 Å, -0.68 e"], "bottom": ["2 Cl on 1 cation at 2.41 Å, -0.63 e", "2 O on 4 cations at 2.18 Å, -1.34 e", "2 OH on 2 cations at 2.19 Å, -0.68 e"]}, "cell_A": [[5.062, 0.0, 0.0], [0.0, 5.273, 0.0], [0.0, 0.0, 31.1]], "fractional_positions": {"Cl": "0.1536 0.5558 0.7749; 0.6537 0.9335 0.7748; 0.6536 0.4335 0.2252; 0.1535 0.0558 0.2251", "H": "0.6723 0.4315 0.7545; 0.1727 0.0576 0.7544; 0.1725 0.5577 0.2456; 0.6721 0.9316 0.2455", "O": "0.6409 0.3972 0.7243; 0.1411 0.0927 0.7242; 0.4794 0.7406 0.6696; 0.9794 0.7498 0.6695; 0.9794 0.2510 0.6558; 0.4794 0.2396 0.6558; 0.6004 0.8665 0.5937; 0.1004 0.6243 0.5937; 0.6021 0.3665 0.5693; 0.1023 0.1245 0.5692; 0.4839 0.7300 0.5065; 0.9838 0.7617 0.5065; 0.9838 0.2617 0.4935; 0.4839 0.2300 0.4935; 0.1022 0.6246 0.4308; 0.6020 0.8665 0.4307; 0.1003 0.1243 0.4063; 0.6004 0.3666 0.4063; 0.9792 0.7511 0.3442; 0.4793 0.7397 0.3442; 0.9793 0.2498 0.3305; 0.4793 0.2407 0.3304; 0.1410 0.5928 0.2758; 0.6407 0.8973 0.2757", "Zr": "0.2347 0.4650 0.7002; 0.7347 0.0256 0.7001; 0.7296 0.5270 0.6252; 0.2296 0.9640 0.6252; 0.7329 0.0274 0.5379; 0.2329 0.4645 0.5379; 0.2329 0.9645 0.4621; 0.7329 0.5274 0.4621; 0.2295 0.4641 0.3748; 0.7295 0.0271 0.3748; 0.7345 0.5257 0.2999; 0.2345 0.9651 0.2998"}}, "notes_on_the_results": {"doubts": ["This film has left the phase that it was cut from, so its values are those of what it became, and its energy for each area isn't that phase's surface energy. ", "The bare film leaves this phase, so the energy of the change from it includes that, and is only rough. "]}, "run_times": ["a crystal's r²SCAN+rVV10 relaxation in VASP, with steps from PET-MAD, 10 runs (12 to 24 atoms): 274 to 1,537 s each on 16 vCPUs (AMD EPYC, Intel Xeon).", "a search of the faces with the learned potential PET-MAD, 5 runs (36 to 44 atoms): 276 to 636 s each on 16 vCPUs (AMD EPYC, Intel Xeon).", "a film's r²SCAN+rVV10 relaxation in VASP, with steps from PET-MAD, 19 runs (36 to 44 atoms): 341 to 2,523 s each on 16 vCPUs (AMD EPYC, Intel Xeon).", "relaxations with the learned potential PET-MAD, 3 runs (36 to 44 atoms): 33 to 82 s each on 8 vCPUs (AMD EPYC, Intel Xeon).", "a film's single points in VASP, in r²SCAN+rVV10, r²SCAN, PBEsol and the LDA, with Bader's charges by critic2, 2 runs (36 to 44 atoms): 558 to 727 s each on 16 vCPUs (AMD EPYC).", "a film's one-shot HSE06 single point in VASP, after one in r²SCAN+rVV10, 2 runs (36 to 44 atoms): 393 to 498 s each on 16 vCPUs (AMD EPYC).", "a film's HSE06 single point in VASP, after one in r²SCAN+rVV10, 2 runs (36 to 44 atoms): 1,813 to 4,414 s each on 32 vCPUs (AMD EPYC, Intel Xeon).", "a crystal's single points in VASP, in r²SCAN+rVV10, r²SCAN, PBEsol and the LDA, with Bader's charges by critic2 (12 atoms): 222 s on 8 vCPUs (AMD EPYC).", "a crystal's one-shot HSE06 single point in VASP, after one in r²SCAN+rVV10, 3 runs (12 atoms): 152 to 197 s each on 8 vCPUs (AMD EPYC).", "a crystal's HSE06 single point in VASP, after one in r²SCAN+rVV10 (12 atoms): 718 s on 16 vCPUs (AMD EPYC).", "a crystal's single points in VASP, in r²SCAN+rVV10, r²SCAN, PBEsol and the LDA, with Bader's charges by critic2, 2 runs (12 atoms): 179 to 240 s each on 16 vCPUs (AMD EPYC).", "a crystal's HSE06 single point in VASP, after one in r²SCAN+rVV10, 2 runs (12 atoms): 1,148 to 1,197 s each on 32 vCPUs (AMD EPYC).", "a crystal's r²SCAN+rVV10 relaxation in VASP, with steps from PET-MAD, 2 runs (12 atoms): 330 to 446 s each on 8 vCPUs (Intel Xeon).", "a molecule's r²SCAN+rVV10 relaxation in VASP, and its single points in the other functionals (2 atoms): 239 s on 16 vCPUs (AMD EPYC)."]}